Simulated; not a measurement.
{"step": "Mo((CH3)3CN)(N(CH3)2)2* → Mo((CH3)3CN)(N(CH3)2)* + N(CH3)2*", "face": "Mo(321)", "about": "Part of a network of reactions for the thermal atomic layer deposition of Mo on itself. The slab was cut from the crystal at rev-vdW-DF2's lattice (a = 3.149 Å), and is 8.2 Å thick, with its lowest 45% of atoms held. It has narrow (110) terraces, between close-packed steps. In rev-vdW-DF2's tests of this slab with Cl, CO and an adatom, a finer k-mesh than the energies' moved an energy of adsorption by up to 0.02 eV (0.9%), a wider cell (where the site was the same) by 0.010 eV (0.5%), and more held layers by 0.007 eV (0.4%), where the percentages are of those energies' mean size.", "method": "Plane-wave PAW DFT in our DFT code. rev-vdW-DF2 made the structures and vibrations, from starts that learned potentials proposed, and r²SCAN+rVV10, optB88-vdW and RPBE are single points on those structures. optB88-vdW is close kin to rev-vdW-DF2, so their agreement shows little, and RPBE has no dispersion, so it binds large fragments too weakly. A star marks what is adsorbed. Each fragment is alone in its cell on a clean face, where a film that grows is crowded and rough. Energies are electronic, with no zero-point energy unless they say so. The slab is Mo99, with its lowest 45 atoms held, in a cell of 1.67 nm² by 27.5 Å, with a dipole correction. Its k-mesh is 2×2 shifted for structures and 2×2 shifted for energies, which are extrapolated from a Gaussian smearing of 0.2 eV. Each energy had a search for lower electronic states. rev-vdW-DF2's also tested for a magnet, and the other methods have spin only where it found one. Wavenumbers are with the slab held still, so by the reduced mass the stretch of a bond to one of its atoms is too low, by up to about half where that atom is much the lighter. Reactants and products are each at their lowest found, and apart, from runs that aren't among those timed here. Atoms count as bonded within 1.22 times the sum of their covalent radii plus 0.1 Å, and hollows of different stacking aren't told apart.", "search": "The learned potential PET-MAD began 18 scans and 40 guesses with the bonds half made, and refined the lowest, which it also tried at 24 other places. Another learned potential climbed from 32 copies of the lowest tops. DFT tried 4 of the lowest paths, and a lower one may exist. Moves between sites and conformers are taken to be faster than the step. One calculator jumped between all these structures, which is the likely cause of any warning on its trajectory's energy.", "known_errors": ["Against 15 barriers of small molecules on Ru, Rh, Ir and NiAl, derived from measurements (three are those of functionals that match molecular beams, one of them RPBE), the mean absolute error was 0.41 eV (46% of the mean size) in rev-vdW-DF2, 0.50 (55%) in r²SCAN+rVV10, 0.35 (39%) in optB88-vdW and 0.16 (18%) in RPBE. On average rev-vdW-DF2 put the 7 from the gas 0.56 eV (77%) too low, the 5 splittings on the surface 0.29 eV (31%) too low and the 3 recombinations 0.28 eV (22%) too high. In rev-vdW-DF2, 29 differences between them of over 0.2 eV (0.87 on average) were 58% off, and 86% had the right sign. So rev-vdW-DF2 missed our pass mark (0.2 eV and 25%, with differences under 50% off and 85% right in sign). RPBE met it. Trends between faces are barely tested. No measured case had a halogen, a precursor or a large ligand, or was on Mo or a silicide.", "In all 26 whole reactions that were checked against tabulated enthalpies (of metal halides, carbonyls and RuO₄), all four methods put the way from the gaseous precursor to the film too far uphill, by a mean 1.6 to 1.9 eV a molecule (47% to 57% of the mean size). Their spread doesn't show this error, and how it's shared among the steps is unknown.", "A random 162 steps were searched again on PET-MAD alone, about three times as hard and from another seed. In rev-vdW-DF2 its top was over 0.1 eV lower (about 14% of a typical barrier) in 24, and that much higher in 11. Only 10 of the lower ones were converged saddles that lead to the products, and those were at most 0.5 eV lower.", "As a test of the program alone, VASP made r²SCAN+rVV10 single points on the same structures for 1099 steps of smaller fragments without spin. Its barriers differed from our DFT code's by a mean 0.004 eV (0.6% of their mean size), and by at most 0.03."], "outcome": "The top is a saddle that was converged on DFT's forces, with a negative curvature along its mode. DFT relaxations from its two sides gave the structures before and after it. Those could stop at 0.05 eV/Å, so either may be a shelf and no true minimum.", "top_above_the_reactants_eV": {"rev-vdW-DF2": 0.27, "r²SCAN+rVV10": 0.27, "optB88-vdW": 0.31, "RPBE": 0.22, "range": "0.09 eV, 34% of their mean size (0.04 eV without RPBE)"}, "reaction_energy_eV": {"rev-vdW-DF2": -1.32, "r²SCAN+rVV10": -1.46, "optB88-vdW": -1.25, "RPBE": -1.74, "range": "0.49 eV, 34% of their mean size (0.21 eV without RPBE)", "signs": "agree"}, "rates": {"about": "By transition-state theory, at kT/h over the highest in free energy of the top and the two sides, with no tunnelling, diffusion or count of equivalent paths. Where two fragments meet, a constant is per site, and is to be multiplied by both coverages. The adsorbate's atoms vibrate harmonically on a rigid slab, with imaginary modes and those under 50 cm⁻¹ raised to that, which understates the entropy of what is loosely bound.", "°C": [200, 300, 400], "forward": {"rev-vdW-DF2_zero_point_change_to_the_top_eV": -0.05, "rev-vdW-DF2_prefactor_over_the_top_at_300_°C_per_s": "7.7e+12", "log10_rate_constant_per_s": {"rev-vdW-DF2": [10.5, 10.9, 11.2], "r²SCAN+rVV10": [10.5, 11.0, 11.3], "optB88-vdW": [10.0, 10.5, 10.9], "RPBE": [11.1, 11.4, 11.7], "range": [1.1, 0.9, 0.8], "range_without_RPBE": [0.5, 0.5, 0.4]}}, "backward": {"rev-vdW-DF2_zero_point_change_to_the_top_eV": -0.04, "rev-vdW-DF2_prefactor_over_the_top_at_300_°C_per_s": "3.6e+12", "log10_rate_constant_per_s": {"rev-vdW-DF2": [-4.1, -1.2, 0.9], "r²SCAN+rVV10": [-5.5, -2.3, -0.1], "optB88-vdW": [-3.7, -0.9, 1.1], "RPBE": [-8.0, -4.4, -1.8], "range": [4.3, 3.5, 2.9], "range_without_RPBE": [1.8, 1.4, 1.2]}}}, "in_rev-vdW-DF2": {"apart": {"Mo((CH3)3CN)(N(CH3)2)2*": "Mo to 6 Mo; N to 2 Mo; N to 1 Mo (×2)", "Mo((CH3)3CN)(N(CH3)2)*": "Mo to 6 Mo; N to 3 Mo; N to 1 Mo", "N(CH3)2*": "N to 2 Mo"}, "along_the_path": {"before": {"eV_against_the_top_on_the_structures_mesh": -0.28, "parting_Mo1–N29_Å": 2.21, "bonded": "Mo to 6 Mo; N to 2 Mo; N to 1 Mo (×2)"}, "top": {"eV_against_the_top_on_the_structures_mesh": 0.0, "parting_Mo1–N29_Å": 3.02, "bonded": "Mo to 6 Mo; N to 2 Mo; N to 1 Mo (×2)"}, "after": {"eV_against_the_top_on_the_structures_mesh": -0.45, "parting_Mo1–N29_Å": 3.81, "bonded": "Mo to 6 Mo; N to 2 Mo (×2); N to 1 Mo; H to 1 Mo"}}, "at_the_top": {"bonds_to_the_slab_Å": {"Mo1–Mo(s)": [2.52, 2.61, 2.74, 3.0, 3.03, 3.13], "N15–Mo(s)": [2.06, 2.15], "N20–Mo(s)": [2.23], "N29–Mo(s)": [2.13]}, "own_bonds_Å": {"C2–C6": 1.53, "C6–C7": 1.53, "C6–C11": 1.53, "Mo1–N15": 2.07, "C6–N15": 1.49, "Mo1–N20": 2.12, "C16–N20": 1.47, "N20–C21": 1.47, "C25–N29": 1.46, "N29–C30": 1.45}, "bader_charge_e": -1.4, "bader_charges_e": {"Mo1": 0.7, "C2": 0.0, "C6": 0.34, "C7": 0.0, "C11": 0.01, "N15": -1.24, "C16": 0.25, "N20": -1.1, "C21": 0.28, "C25": 0.3, "N29": -1.07, "C30": 0.26}, "work_function_eV": {"clean": 4.46, "with_it": 3.6}, "d_band_centre_of_the_bonded_atoms_when_clean_eV": -0.19, "largest_move_of_a_slab_atom_Å": 0.24, "wavenumbers_cm-1": "27i 53 60 68 78 92 112 121 133 149 164 166 176 192 206 208 228 228 236 250 256 271 281 288 289 293 351 358 376 423 480 491 499 515 547 762 895 895 903 904 907 927 988 1004 1004 1007 1044 1050 1082 1083 1102 1104 1152 1168 1173 1200 1203 1333 1338 1340 1341 1365 1372 1380 1388 1390 1396 1414 1415 1417 1418 1424 1426 1431 1439 1443 1450 1451 2674 2707 2729 2782 2817 2825 2856 2866 2872 2898 2911 2913 2918 2925 2978 2979 2984 2991 3001 3006 3089", "structure_Å": "Mo1 0.00 0.00 0.87; C2 0.31 -1.00 3.88; H3 0.39 -1.23 4.96; H4 1.03 -0.20 3.65; H5 -0.71 -0.63 3.69; C6 0.62 -2.24 3.03; C7 -0.36 -3.37 3.38; H8 -0.24 -3.67 4.44; H9 -1.40 -3.06 3.23; H10 -0.16 -4.26 2.75; C11 2.05 -2.71 3.29; H12 2.19 -2.96 4.36; H13 2.29 -3.60 2.69; H14 2.77 -1.92 3.03; N15 0.48 -1.88 1.59; C16 1.75 2.46 1.83; H17 2.48 2.17 1.04; H18 1.75 3.56 1.98; H19 2.15 2.01 2.76; N20 0.41 1.98 1.51; C21 -0.48 2.43 2.59; H22 -1.47 1.98 2.49; H23 -0.06 2.15 3.58; H24 -0.58 3.54 2.57; C25 -3.22 -1.01 2.08; H26 -4.29 -1.28 1.98; H27 -2.63 -1.79 1.55; H28 -2.98 -1.05 3.16; N29 -2.93 0.31 1.53; C30 -3.69 1.26 2.32; H31 -3.46 2.31 2.03; H32 -4.80 1.09 2.22; H33 -3.47 1.19 3.41; Mo(s) -0.58 -0.74 -1.47; Mo(s) 1.81 0.62 -1.43; Mo(s) -2.57 0.79 -0.51; Mo(s) -0.22 2.29 -0.61; Mo(s) -0.42 -3.01 0.12; Mo(s) 1.98 -1.51 0.09"}}, "notes": ["Whatever has over nine atoms other than H is in a wider cell than the rest. Each energy is taken against its own cell's clean slab."], "doubts": ["Some of these results are doubtful; see the notes after them."], "notes_on_the_results": {"doubts": ["Mo((CH3)3CN)(N(CH3)2)* has a ligand that touches its Mo only by another atom than the usual N, which is 3.60 Å away."]}, "run_times": ["a search for a fragment's poses with the learned potential PET-MAD (132 atoms): 1,114 s on 16 vCPUs (AMD EPYC).", "a search for a step's saddles with the learned potential PET-MAD (132 atoms): 1,019 s on 16 vCPUs (AMD EPYC).", "rev-vdW-DF2 search for a saddle and its ends in our DFT code, with the learned potential PET-MAD choosing the steps, 2 runs (132 atoms): 1,088 to 2,514 s each on 16 vCPUs (AMD EPYC).", "rev-vdW-DF2 relaxation of a slab in our DFT code (99 atoms): 82 s on 16 vCPUs (AMD EPYC).", "rev-vdW-DF2 single point on a slab in our DFT code, with a search for lower electronic states, 3 runs (99 to 132 atoms): 55 to 2,474 s each on 16 vCPUs (AMD EPYC, Intel Xeon).", "r²SCAN+rVV10 single point on a slab in our DFT code, with a search for lower electronic states, 2 runs (99 to 132 atoms): 239 to 1,022 s each on 16 vCPUs (AMD EPYC, Intel Xeon).", "optB88-vdW single point on a slab in our DFT code, with a search for lower electronic states, 2 runs (99 to 132 atoms): 90 to 105 s each on 16 vCPUs (AMD EPYC).", "RPBE single point on a slab in our DFT code, with a search for lower electronic states, 2 runs (99 to 132 atoms): 40 to 125 s each on 16 vCPUs (AMD EPYC).", "searches for saddles and their ends with a learned potential, and not DFT (132 atoms): 23 s on one shared H100.", "rev-vdW-DF2 force constants of an adsorbate by finite differences in our DFT code, 6 runs (132 atoms): 1,064 to 2,233 s each on 16 vCPUs (AMD EPYC, Intel Xeon)."]}